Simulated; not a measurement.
{"formula": "Ca3MgAu3", "space_group": "Cmcm", "property": "electric field gradients and quadrupole couplings", "method": {"name": "r²SCAN", "program": "dft", "known_error": "These runs use's own PAW data, which differ from the ground state's."}, "notes": ["The gradients are for atoms at rest. Vzz is the tensor's principal value of largest size. A coupling is the size of eQVzz/h, for the isotope's tabulated quadrupole moment Q (Stone, IAEA, INDC(NDS)-0833, 2021). A site's number counts its element's sites in the structure's order.", "Spin–orbit coupling is left out, which can move the gradients at and beside Au. In our tests it moved some heavy elements' by next to nothing, and Bi's in Bi₂Se₃ by over half."], "caution": "Some of these results are doubtful; see the notes after them.", "values": {"sites": {"Ca1": {"Vzz_1e21_V_per_m2": -0.25, "asymmetry": 0.7, "isotope": "43Ca", "quadrupole_coupling_size_MHz": 0.244, "highest_NQR_line_MHz": 0.049}, "Ca2": {"Vzz_1e21_V_per_m2": 0.6, "asymmetry": 0.82, "isotope": "43Ca", "quadrupole_coupling_size_MHz": 0.589, "highest_NQR_line_MHz": 0.117}, "Mg": {"Vzz_1e21_V_per_m2": 2.21, "asymmetry": 0.02, "isotope": "25Mg", "quadrupole_coupling_size_MHz": 10.6, "highest_NQR_line_MHz": 3.19}, "Au1": {"Vzz_1e21_V_per_m2": 17.6, "asymmetry": 0.62, "Vzz_axis": "along a", "isotope": "197Au", "quadrupole_coupling_size_MHz": 233, "highest_NQR_line_MHz": 124}, "Au2": {"Vzz_1e21_V_per_m2": 14.0, "asymmetry": 0.72, "Vzz_axis": "at 89° to its shortest bond (to Mg)", "isotope": "197Au", "quadrupole_coupling_size_MHz": 186, "highest_NQR_line_MHz": 101}}}, "structure": {"cell": {"a": 4.215, "b": 10.997, "c": 14.941}, "sites": [["Ca", "4c", 0, 0.0303, 0.25], ["Ca", "8f", 0, 0.3028, 0.1056], ["Mg", "4a", 0, 0, 0], ["Au", "4c", 0, 0.7498, 0.25], ["Au", "8f", 0, 0.4077, 0.5955]], "relaxed_in": "r²SCAN", "starting_structure": "a calculated one from the Alexandria database"}, "ground_state": {"method": "r²SCAN", "program": "dft", "energy_above_hull_meV_per_atom": 40, "magnetic_order": "none"}, "notes_on_the_results": {"notes": ["By Löwdin's projections in the DFT code, Au1's d orbitals hold 9.70 electrons, and dxy + dx²−y² − (dxz + dyz)/2 − dz² is 0.00, with z along the axis of Vzz; Au2's d orbitals hold 9.75 electrons, and dxy + dx²−y² − (dxz + dyz)/2 − dz² is +0.01, with z along the axis of Vzz. These counts move charge from anions to cations, so they compare only between sites with like neighbours, and to about 0.03 electron. A positive imbalance makes Vzz more positive, but uneven p orbitals, which aren't counted, often outweigh it.", "The gradient at Au1 and Au2 is less sure than the known error says. Those of linear gold(I) were 11 to 38% too small, and those of square-planar gold(III) up to 1.9 mm/s off, most of all where the measured one is near zero.", "At Ca1, Ca2 and Mg, a coarser mesh of k-points may change the gradient by up to a quarter, or by 0.04 × 10²¹ V/m² where it is small.", "Where the asymmetry is near 1, Vzz's sign and axis say little."]}, "run_times": {"this_property": ["r²SCAN single point with electric field gradients (14 atoms, 576 k-points): 2.4 min on 4 vCPUs (Intel Xeon).", "r²SCAN single point with electric field gradients on a coarser k-mesh as a check (14 atoms, 288 k-points): 1.9 min on 4 vCPUs (Intel Xeon).", "r²SCAN single point (14 atoms, 288 k-points): 20 s on 16 vCPUs (AMD EPYC).", "Together these used 23 vCPU-minutes."]}}